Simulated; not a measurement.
{"formula": "BiI2Br", "space_group": "C2/m", "property": "lattice thermal conductivity", "of": {"temperature_K": 600}, "method": {"name": "the phonons' Boltzmann equation with three-phonon, four-phonon and isotope scattering, and wave-like tunnelling between branches, on forces from r²SCAN+rVV10", "program": "The DFT code, phono3py 4.13 and FourPhonon 1.3, with our own scripts for the force constants", "known_error": "In our tests near 300 K, some in PBEsol, crystals that were too anharmonic for this method or had imaginary modes came out at 0.3 to 4 times the measured value."}, "notes": ["I and Br are ordered here on sites with like surroundings, over which a real sample may mix them at random. The conductivity is the ordered model's. Scattering by disorder is left out, so the disordered alloy's may be several times lower, above all where it mixes unlike masses.", "Wavevectors q are in the reciprocal axes of the conventional cell. After ≡ comes the shortest equivalent one.", "The vibrations are calculated without spin–orbit coupling, which can shift them with such heavy atoms.", "The remaining notes are on the crystal's structure and ground state.", "Without spin–orbit coupling, the gap in r²SCAN+rVV10 of a compound of Pb, Bi or Po can be far wider than the real one, as it is in PbTe and Bi₂Te₃.", "With spin–orbit coupling a gap in r²SCAN+rVV10 is usually too narrow, so it needn't be nearer the real one than the gap without."], "caution": "Some of these results are doubtful; see the notes after them.", "structure": {"cell": {"a": 7.486, "b": 12.692, "c": 7.314, "beta": 109.47}, "sites": [["Bi", "4g", 0, 0.1646, 0], ["I", "8j", 0.2513, 0.1653, 0.7403], ["Br", "4i", 0.2279, 0, 0.2448]], "relaxed_in": "r²SCAN+rVV10", "starting_structure": "a guess, made by putting other elements into another crystal's structure, and relaxing or resizing it with learned potentials"}, "values": {"conductivity_W_per_m_K": null}, "ground_state": {"method": "r²SCAN+rVV10", "program": "dft", "energy_above_hull_meV_per_atom": 8, "magnetic_order": "none"}, "notes_on_the_results": {"notes": ["The conductivity isn't settled, since in displacements as large as thermal motion's at 600 K the cubic forces are 33.2% of the harmonic ones, and we trust force constants of the lattice at rest only up to 30%. The fitted force constants give no imaginary phonon.", "Its phonons' widths are on average 11.0% of their frequencies, where we trust this perturbation theory only up to 8%. Without four-phonon scattering, whose calculated rates are unsure once they are so high, the mean width would be 7.3%. Much of the heat would pass by tunnelling between modes, which this method overestimates in a crystal of weakly bound layers, chains or molecules. The solution itself came to 0.29 W/(m K), as a mean over directions. That and the figures below may be far off, and count as no values. In our tests, crystals that were too anharmonic mostly came out at 0.4 to 0.9 times their measured conductivities, but CuI at 4 times. The force constants were fitted to the forces in 178 randomly displaced supercells, with Born charges found by perturbation theory with r²SCAN.", "By direction, the solution came to 0.34 W/(m K) along a, 0.33 along b and 0.21 along c, and its principal values are 0.20, 0.33 and 0.34. The lowest lies 1° from the normal to a and b. The lowest isn't settled, since much of it is tunnelling between modes, which this method overestimates across weakly bound layers or chains.", "The heat capacity is 1.01 MJ/(m³ K). In displacements as large as classical thermal motion's, the cubic forces are 33% of the harmonic ones. The strongest bonds set that figure, which says little of a loosely held atom. Over all the modes, most of which carry little heat, the phonons' widths are on average 11.0% of their frequencies, and would be 7.3% without four-phonon scattering. Four-phonon collisions make 25% of the scattering of those that carry the heat.", "Half of the heat is carried by phonons below 19 cm⁻¹, and nine tenths below 96, in a spectrum that reaches 164 and whose widest gap runs from 74 to 85. Half is carried by free paths of over 3.9 nm, in modes that hold 2.1% of the heat capacity. Half is carried by phonons that are faster than 0.97 km/s, and half by those that live longer than 3.7 ps. These medians follow whichever modes still carry the heat, so more scattering can raise them.", "By frequency, in steps of 20 cm⁻¹ from zero, the shares of the heat are 53, 27, 8, 1, 1, 2 and 4%, with 3% above 140. By branch, counted from the lowest at each wavevector, the first 6 carry 22, 25, 26, 4, 2 and 2%, and the other 18 together 19%.", "These are the 8 modes with the largest shares of the heat on this mesh of 1,210 wavevectors, each with its number of equivalent wavevectors, its frequency, speed and lifetime, and their joint share: branch 3 at q = (0, 1/5, 0), ×2, 12 cm⁻¹, 2.2 km/s, 13 ps, 1.7%; branch 3 at q = (1/11, 0, 0), ×2, 8 cm⁻¹, 1.8 km/s, 29 ps, 1.7%; branch 3 at q = (1/11, 1/5, 0), ×4, 14 cm⁻¹, 2.0 km/s, 11 ps, 1.7%; branch 3 at q = (0, 1/5, 1/11), ×4, 13 cm⁻¹, 2.0 km/s, 9.4 ps, 1.6%; branch 3 at q = (0, 0, 1/11), ×2, 8 cm⁻¹, 1.8 km/s, 23 ps, 1.4%; branch 2 at q = (0, 1/5, 1/11), ×4, 8 cm⁻¹, 1.3 km/s, 18 ps, 1.1%; branch 3 at q = (1/11, 1/5, −1/11), ×4, 14 cm⁻¹, 1.9 km/s, 7.8 ps, 1.1%; branch 2 at q = (0, 1/5, 0), ×2, 6 cm⁻¹, 0.97 km/s, 43 ps, 1.1%. The modes nearest Γ also stand for the longer waves that the mesh misses, so their shares, and those of the lowest frequencies, depend on the mesh. The four-phonon rates are sampled at random, so the lifetime and share of a mode that is scattered mostly that way can be far off.", "It would be 23% higher without four-phonon scattering, the same with one isotope of each element, and 1% lower by relaxation times, which treat every collision as resisting the flow. Tunnelling between modes gives 39% of it, or 0.11 W/(m K), which is left out of the shares of the heat above. Our own correction for the longest sound waves, which phono3py's mesh samples poorly, gives 6% of the conductivity. In grains of 100 nm, whose walls scatter every phonon, it is 0.27 W/(m K), or 93% as much. That includes 0.11 W/(m K) of tunnelling, which was calculated again with the walls' scattering added to the modes' widths. Of the heat in those grains, tunnelling aside, half is carried below 20 cm⁻¹ and nine tenths below 103, and the lowest three branches carry 70%. Tunnelling isn't calculated again for the mean values without four-phonon scattering and with one isotope of each element, but is held at 0.11 W/(m K).", "By the fitted force constants, the lowest optical mode at Γ is 33 cm⁻¹, with 91% of its kinetic energy on I; and the lowest mode of the waves that double the cell, at the zone-boundary point q = (1, 0, 0) ≡ (0, 1, 0), is 8 cm⁻¹, with 75% of its kinetic energy on I and 21% on Bi. Under 40 cm⁻¹ the fit can be off by tens of cm⁻¹, and can hide a weak instability. A mode can be low because its atoms are heavy, so these shares needn't show which atom is held most loosely.", "At 600 K its phonons are strongly damped. Heat then also shifts their frequencies, which is left out, and can change the value by a third or more.", "A separate calculation of its harmonic spectrum, by frozen waves, found no imaginary mode at its own wavevectors."]}, "run_times": {"this_property": ["Drawing of randomly displaced supercells: 1 s on 4 vCPUs (AMD EPYC).", "r²SCAN+rVV10 single point, 42 runs: from 6 s to 26 s (both of those: 40 atoms, 4 k-points) on 16 vCPUs, summing to 9.3 min.", "r²SCAN+rVV10 single point, 140 runs: from 14 s (24 atoms, 2 k-points) to 51 s (32 atoms, 4 k-points) on 4 vCPUs (Intel Xeon), summing to 71 min.", "r²SCAN DFPT permittivity and Born charges with their ground state (8 atoms, 60 k-points, further k-points of its own for the field's response): 33 s on 16 vCPUs (Intel Xeon).", "phono3py and FourPhonon, phonon Boltzmann transport with three-phonon scattering and randomly sampled four-phonon processes, after a fit of force constants to given forces (8 atoms, 1,210 three-phonon q-points): 10 min on 16 vCPUs (Intel Xeon).", "Together these used 10 vCPU-hours."]}}